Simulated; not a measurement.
{"formula": "Mg2Mn3O8", "space_group": "C2/m", "property": "relaxed structure and formation energy", "method": {"name": "r²SCAN+U (U = 1.7 eV on Mn)", "program": "dft", "known_error": "On oxides and halides with a U in our tests, it missed measured formation enthalpies by 0.03 eV per atom and volumes by 1% on average. Its competing phases and elements may have used any of our builds. Put on one zero, their energies agreed within 0.13 meV per atom in nine of ten, but about one magnetic run in fifty ended in another state."}, "notes": ["The hull is built from a list of measured and predicted phases of these elements, in the same method. Most of those were relaxed by a learned potential and then loosely by DFT, which in a few left the potential's cell as it was.", "The energies of the metals with a U, and of O₂, F₂ and Cl₂, each have a shift that is fitted to measured formation enthalpies.", "A label such as Mn1 counts that element's sites, in the structure's order.", "The formation energy is relative to hcp Mg, Mn's fitted energy and O₂'s fitted energy.", "The relaxed crystal is itself among the listed phases, one from the Materials Project.", "Its gap is called direct or indirect in the zone of the magnetic cell, which is twice as large as the crystal's primitive cell and folds its bands.", "In our tests on oxides, the gap in r²SCAN with a U missed measured ones by 0.5 eV on average, and was about as often too wide as too narrow.", "r²SCAN+U can choose the wrong magnetic order, or give one to a crystal that really has none."], "structure": {"cell": {"a": 10.092, "b": 5.678, "c": 4.829, "beta": 107.95}, "sites": [["Mg", "4i", 0.279, 0, 0.8577], ["Mn", "2a", 0, 0, 0], ["Mn", "4h", 0, 0.2604, 0.5], ["O", "4i", 0.1036, 0, 0.4016], ["O", "4i", 0.3932, 0, 0.5777], ["O", "8j", 0.1133, 0.2268, 0.8921]], "relaxed_in": "r²SCAN+U (U = 1.7 eV on Mn)", "before_relaxation": {"source": "a calculated one from the Materials Project", "space_group": "C2/m", "cell": {"a": 10.169, "b": 5.681, "c": 4.804, "beta": 109.65}, "sites": [["Mg", "4i", 0.2771, 0, 0.8471], ["Mn", "2a", 0, 0, 0], ["Mn", "4h", 0, 0.2608, 0.5], ["O", "4i", 0.1047, 0, 0.4101], ["O", "4i", 0.3924, 0, 0.5684], ["O", "8j", 0.1129, 0.2267, 0.8999]]}}, "values": {"formation_energy_eV_per_atom": -2.263, "energy_above_hull_meV_per_atom": 6, "band_gap_eV": 2.52, "gap_is_direct": false, "least_direct_gap_eV": 2.61, "density_g_per_cm3": 4.31, "volume_Å3_per_atom": 10.12, "magnetic_order": "antiferromagnetic", "kind_of_order_is_decided_in_this_method": true, "net_moment_μB_per_formula_unit": 0.0, "dimensions_of_bonding": 3, "is_polar": false, "nearest_neighbours_Å": {"Mn–O": 1.84, "Mg–O": 2.03}, "neighbours": {"Mg": "6 O at 2.03 to 2.36 Å [MgO₆ trigonal prism]", "Mn1": "6 O at 1.90 Å [MnO₆ octahedron, angles 85 to 95°]", "Mn2": "6 O (2 at 1.84, 2 at 1.90 and 2 at 1.95 Å) [MnO₆ octahedron, angles 82 to 97°]", "O1": "3 Mn (1 at 1.90 and 2 at 1.95 Å) and 1 Mg at 2.36 Å", "O2": "2 Mn at 1.84 Å (95° apart) and 1 Mg at 2.03 Å", "O3": "2 Mn at 1.90 Å and 2 Mg at 2.06 and 2.16 Å"}, "shortest_distances_of_other_pairs_Å": {"Mn–Mn": 2.72, "Mg–Mn": 3.1, "Mg–Mg": 3.28}, "lowest_mixture_of_other_formulas": [{"formula": "MgMnO3", "space_group": "R-3", "share_of_atoms": 0.769, "formation_energy_eV_per_atom": -2.39, "structure_is_from": "the Materials Project"}, {"formula": "MnO2", "space_group": "P4_2/mnm", "share_of_atoms": 0.231, "formation_energy_eV_per_atom": -1.836, "structure_is_from": "the Materials Project"}], "energy_above_that_mixture_meV_per_atom": -2}, "notes_on_the_results": {"notes": ["DFT reaches this structure both by itself and after a learned potential has taken the relaxation's first steps. No distortion of lower symmetry was looked for, except any that an order of spins or orbitals brings, so the crystal may be unstable against one.", "Through its 6 O, Mg shares edges with 2 Mg and 3 Mn, and corners with 7 Mn. Through its 6 O, Mn1 shares edges with 2 Mg and 4 Mn, and corners with 6 Mg. Through its 6 O, Mn2 shares edges with 2 Mg and 4 Mn, and corners with 4 Mg.", "The crystal lies 6 meV per atom above another structure of this formula, one built by analogy with a form of Ca₂Pt₃O₈, in space group R-3m. That structure has a formation energy of −2.270 eV per atom and 10.2 Å³ per atom, and is listed with 13 atoms in its primitive cell. On its own mesh of k-points, that structure's gap is 2.3 eV in r²SCAN+U (a full calculation may find another magnetic order, and a gap that differs by about 1 eV).", "Occupations of the d shells' natural orbitals, out of 1 for each spin, with U = 1.7 eV on Mn: Mn1, majority 0.99 × 3, 0.50, 0.48 and minority 0.33, 0.32, 0.13, 0.12, 0.11; Mn2, majority 0.99 × 3, 0.48 × 2 and minority 0.33 × 2, 0.15, 0.14, 0.11."]}, "run_times": {"relaxation_and_ground_state": ["The learned potential PET-OMat, first guess at the structure, which DFT may not use (13 atoms): 11 s on 4 vCPUs (AMD EPYC).", "r²SCAN+U single point, 11 runs: from 8 s (13 atoms, 72 k-points, light settings) to 17 s (26 atoms, 32 k-points, spin-polarised, light settings) on 4 vCPUs (AMD EPYC), summing to 2.2 min.", "r²SCAN+U single point, 9 runs (spin-polarised): from 6 s (26 atoms, 32 k-points, light settings) to 22 s (26 atoms, 192 k-points) on 16 vCPUs (AMD EPYC), summing to 83 s.", "r²SCAN+U relaxation, 3 runs (spin-polarised): from 7 s (13 atoms, 48 k-points, 5 steps) to 15 s (13 atoms, 64 k-points, 11 steps) on 16 vCPUs (AMD EPYC), summing to 36 s.", "r²SCAN+U single point with band energies, 3 runs (26 atoms, 192 k-points, spin-polarised): from 24 s (bands at 15 k-points) to 40 s (bands at 142 k-points) on 16 vCPUs (AMD EPYC), summing to 95 s.", "Together these used 67 vCPU-minutes."]}}